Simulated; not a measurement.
{"formula": "YRhAl", "space_group": "P-62m", "property": "Bader charges", "method": {"name": "r²SCAN, with Bader's analysis of the density", "program": "our DFT code", "known_error": "In our tests on over 100 crystals, our DFT code's and VASP's mean charges of an element differed by 0.01 e in the median, and by about 0.3 e at most, in perchlorates, where our DFT code's match a calculation with all the electrons."}, "notes": ["Sites are numbered by element in the order of the structure's list, and are given only where an element's atoms differ by 0.05 e or more.", "A Bader charge is not an oxidation state: in a salt it's usually smaller, and in an alloy it also counts how the atoms share the space.", "Our own script averages the atoms' charges, and gives any maximum of the density on a bond between two like atoms of a non-metal or metalloid to those atoms.", "Electrons between the atoms, as in an electride, count as an atom's unless the density has a maximum there."], "caution": "The crystal's structure or ground state is in some doubt; see the notes after the results.", "values": {"mean_charges_e": {"Y": 1.63, "Rh": -2.64, "Al": 1.01}, "charges_of_unlike_sites_e": {"Rh1": -3.35, "Rh2": -2.29}, "mean_basin_volumes_Å3": {"Y": 15.0, "Rh": 29.9, "Al": 12.3}}, "structure": {"cell": {"a": 7.07, "c": 3.966}, "sites": [["Y", "3f", 0.4156, 0, 0], ["Rh", "1a", 0, 0, 0], ["Rh", "2d", "1/3", "2/3", 0.5], ["Al", "3g", 0.7619, 0, 0.5]], "relaxed_in": "r²SCAN", "starting_structure": "a calculated one from the Alexandria database"}, "ground_state": {"method": "r²SCAN", "program": "our DFT code", "energy_above_hull_meV_per_atom": 37, "magnetic_order": "none"}, "notes_on_the_results": {"notes": ["The remaining notes are on the crystal's structure and ground state.", "The crystal lies 37 meV per atom above another structure of this formula, one built by analogy with a form of HoRhAl, in space group Pnma."]}, "run_times": {"this_property": ["Our DFT code, r²SCAN single point with Bader charges (9 atoms, 637 k-points): 17 s on 4 vCPUs (AMD EPYC)."]}}